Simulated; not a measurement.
{"formula": "Sc6PdAl3", "space_group": "P2_1/m", "property": "orbital make-up of the electronic states", "method": {"name": "r²SCAN, with Löwdin's projections of the states", "program": "our DFT code", "known_error": "In our tests on 61 crystals, our DFT code and VASP agreed within 0.05 eV on a centre and 1 point on a share nine times in ten, but another choice of orbitals often changes a share by 10 to 60% of itself, and typically moves a centre by 0.1 eV, or by 0.3 for an early metal's d and 0.7 for a metal's p."}, "notes": ["Our DFT code projects the states on free atoms' orbitals, made orthogonal by Löwdin's method, and our own script averages over energy, so counts and shares are approximate.", "A shell's centre is the mean energy of the middle 80% of its filled states, over all its element's atoms, and its marks are the means around their 10% and 90% points. Its count includes its share of the bonds, so a formally empty shell has one too.", "Energies are from the Fermi level, and states are counted down to −12 eV, or −17 for Sc 3d and Al 3p. A shell may have gaps between its marks, so its centre is a mean and needn't be a level. Weight in a distant band can pull a mark far out, and the centre too.", "Densities of states are of both spins, and are converged to about 5%, except beside narrow peaks and in dips. Those at the Fermi level are averaged over about 0.1 eV, so beside a steep edge they take in its tail.", "The rest of the states lies in shells that aren't named, such as most elements' outer s, or in no orbital, as between the atoms. Most metals' empty p shells aren't projected on, so their neighbours' counts and shares take in part of that weight.", "The d shell of Sc is wide enough to take in part of the neighbours' states, so its weight in the filled states and at the Fermi level can be too high."], "caution": "The crystal's structure or ground state is in some doubt; see the notes after the results.", "structure": {"cell": {"a": 8.342, "b": 4.837, "c": 10.595, "beta": 109.75}, "sites": [["Sc", "2e", 0.0404, 0.25, 0.42], ["Sc", "2e", 0.2587, 0.25, 0.0035], ["Sc", "2e", 0.361, 0.25, 0.3386], ["Sc", "2e", 0.4025, 0.25, 0.6355], ["Sc", "2e", 0.6571, 0.25, 0.1946], ["Sc", "2e", 0.8319, 0.25, 0.8341], ["Pd", "2e", 0.5484, 0.25, 0.9112], ["Al", "2e", 0.1022, 0.25, 0.716], ["Al", "2e", 0.7298, 0.25, 0.5275], ["Al", "2e", 0.9736, 0.25, 0.1269]], "relaxed_in": "r²SCAN", "starting_structure": "a calculated one from the Alexandria database"}, "values": {"filled_shells": {"Sc 3d": {"electrons_per_atom": 1.9, "centre_eV": -1.5, "lower_mark_eV": -4.1, "upper_mark_eV": -0.2}, "Pd 4d": {"electrons_per_atom": 9.2, "centre_eV": -3.66, "lower_mark_eV": -4.2, "upper_mark_eV": -2.8}, "Al 3p": {"electrons_per_atom": 2.6, "centre_eV": -2.27, "lower_mark_eV": -5.0, "upper_mark_eV": -0.7}}, "states_at_the_fermi_level_per_eV_per_atom": 0.84, "mean_states_per_eV_per_atom_in_ranges_from_the_fermi_level": {"−1.5 to 0 eV": 0.69, "−0.3 to 0 eV": 0.8, "0 to 0.3 eV": 0.85, "0 to 1.5 eV": 0.99}, "shares_at_the_fermi_level_percent": {"Sc 3d": 73, "Al 3p": 11, "Pd 4d": 4, "the rest": 12}, "states_at_the_fermi_level_per_eV_per_atom_of_its_element": {"Sc 3d": 1.02, "Pd 4d": 0.34, "Al 3p": 0.31}}, "ground_state": {"method": "r²SCAN", "program": "our DFT code", "energy_above_hull_meV_per_atom": 56, "magnetic_order": "ferromagnetic", "kind_of_order_is_decided_in_this_method": false}, "notes_on_the_results": {"notes": ["Within 1.5 eV of the Fermi level the density of states, per eV and atom and averaged over about 0.1 eV, is highest (1.35) at the upper end of that range. Within 1.5 eV of the Fermi level it is lowest (0.58) at −0.70 eV.", "The remaining notes are on the crystal's structure and ground state.", "The magnetic order is undecided, since the lowest states are too close to rank with confidence. DFT often gives a metal weak moments that the real one lacks, so this one's may not be real."]}, "run_times": {"this_property": ["Our DFT code, r²SCAN single point with density of states (20 atoms, 160 k-points, 882-point k-mesh for the density of states, spin-polarised): 2.2 min on 16 vCPUs (AMD EPYC)."]}}